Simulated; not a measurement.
{"formula": "U(PO4)F", "space_group": "Pnma", "property": "refractive index and optical absorption", "method": {"name": "r²SCAN+U by independent particles, moved to HSE06's gap, without excitons, local fields, phonons or spin–orbit coupling", "program": "dft", "known_error": "We have no test on magnets, and in our tests on 54 other crystals with direct gaps over 1.2 eV, it missed the refractive index measured below the gap by 3% on average."}, "notes": ["In a magnet one shift for all transitions is crude, and those within an ion's own shell, which colour many such crystals, are missing. Its magnetic order, with its orbitals, has less symmetry than the given structure, and so adds to any difference between polarisations. Domains, or warmth, would average that part out. With uranium, spin–orbit coupling could lower the edge by anything from almost nothing to about 1.2 eV, and no value from this spectrum is corrected for that. If p, d or f levels of uranium form a band edge, spin–orbit coupling mixes them, which can brighten a weak or forbidden transition, though not one that parity forbids, and can shrink the spread between polarisations. r²SCAN+U misplaces the f levels of uranium, so the transitions from or to them are unreliable.", "Spin–orbit coupling, which is left out, splits a partly filled f shell, and may change the gap and this spectrum markedly.", "The onsets share the error of HSE06's gap. We have no test on such magnets, and in our tests on four magnetic dioxides of actinides HSE06 missed the measured gap by 0.3 eV on average.", "Coordinates of k are in the reciprocal axes of the conventional cell.", "The remaining notes are on the crystal's structure and ground state.", "The ground state's moments on uranium are the spins alone, without the orbital moments that spin–orbit coupling brings. The real moments on uranium, and their order, may be quite different, or they may vanish.", "In our tests on UO₂, CeO₂ and CeF₃, the gap in r²SCAN+U was about 1 to 3 eV too narrow (against the measured gaps in Chen and Kaltsoyannis, J. Phys. Chem. C 126, 11426, 2022; Lukens et al., Chemical Science, 2023; and Itoh et al., Journal of Luminescence, 2009).", "With spin–orbit coupling a gap in r²SCAN+U is usually too narrow, so it needn't be nearer the real one than the gap without.", "r²SCAN+U can choose the wrong magnetic order, or give one to a crystal that really has none."], "caution": "The crystal's structure or ground state is in some doubt; see the notes after the results.", "values": {"refractive_index_at_long_wavelengths": 1.75, "electronic_permittivity": 3.05, "refractive_index_at_589_nm": 1.77, "refractive_index_at_589_nm_by_polarisation": {"along a": 1.76, "along b": 1.76, "along c": 1.8}, "birefringence_at_long_wavelengths": 0.041, "birefringence_at_589_nm": 0.044, "abbe_number": 38, "onset_of_direct_absorption_at_1_per_μm_eV": 3.43, "onset_above_band_gap_eV": 0.07, "onset_of_direct_absorption_at_10_per_μm_eV": 5.39, "direct_absorption_at_589_nm_per_μm": 0, "efficiency_of_an_ideal_solar_cell_0.5_μm_thick_by_direct_absorption_percent": 1.4}, "structure": {"cell": {"a": 8.675, "b": 6.993, "c": 6.399}, "sites": [["U", "4c", 0.0542, 0.25, 0.1454], ["P", "4c", 0.4023, 0.25, 0.8216], ["O", "4c", 0.0133, 0.25, 0.4954], ["O", "4c", 0.2353, 0.25, 0.893], ["O", "8d", 0.0655, 0.5773, 0.174], ["F", "4c", 0.2952, 0.25, 0.307]], "relaxed_in": "r²SCAN+U (U = 1 eV on uranium)", "starting_structure": "a calculated one from the Open Quantum Materials Database"}, "ground_state": {"method": "r²SCAN+U", "program": "dft", "energy_above_hull_meV_per_atom": 0, "magnetic_order": "antiferromagnetic"}, "notes_on_the_results": {"notes": ["Every transition is moved up by 1.51 eV, which makes the least direct gap 3.37 eV, as in HSE06. That is also its band gap, to within 0.02 eV.", "The transition across r²SCAN+U's least direct gap, at the zone-boundary point k = (0, 0.5, 0.5), is forbidden or nearly so: its Kane energy 2|p|²/m is under 0.01 eV. No transition at that point up to 3.0 eV higher has a mean Kane energy of 1 eV.", "Some polarisation reaches 1 per μm at 3.41 eV, and at 3.52 eV all of them do, a spread of 0.12 eV. By axis, it is first reached at 3.41 eV along a, 3.52 eV along b and 3.44 eV along c.", "Up to 10 eV, the mean ε₂, smoothed by 0.1 eV, has 5 peaks, of which the lowest in energy and the most prominent are 0.23 at 3.6 eV, 1.2 at 5.7 eV, 1.8 at 7.0 eV and 1.9 at 7.7 eV.", "The remaining notes are on the crystal's structure and ground state.", "An order of the f orbitals shifts atoms by up to 0.05 Å, which is averaged out in the structure that is given."]}, "run_times": {"this_property": ["HSE06 single point with band energies, 2 runs (28 atoms, 24 k-points, bands at 4 k-points, spin-polarised): 16 to 21 min each on 16 vCPUs (Intel Xeon).", "PBEsol+U single point, 2 runs (28 atoms, 8 k-points, spin-polarised): 33 s to 3.9 min each on 4 vCPUs (Intel Xeon).", "PBEsol+U search for the lowest filling of the orbitals (28 atoms, 8 k-points, spin-polarised, light settings): 8.2 min on 4 vCPUs (Intel Xeon).", "r²SCAN+U single point with independent-particle optics, 2 runs (28 atoms, 96 k-points, spin-polarised): 5.6 min (1 k-point for the optics, 88 empty bands) and 30 min (132 empty bands, k·p interpolation between the k-points) on 16 vCPUs (Intel Xeon).", "Together these used 20 vCPU-hours."]}}